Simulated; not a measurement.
{"formula": "Sc2O3", "space_group": "Pnma", "property": "electronic permittivity and Born charges", "method": {"name": "HSE06 perturbation theory, with the ions held, on the structure from r²SCAN", "program": "dft", "known_error": "In our tests of HSE06 on 19 crystals without moments, the electronic permittivity was typically 2% from the measured one, and at worst 35% too low."}, "notes": ["The indices and the reflectance, at normal incidence, hold well below the gap and above the vibrations, and the polarisability is by Clausius and Mossotti's relation. A single permittivity is a mean over directions, and the single index and the reflectance follow from the mean electronic permittivity. The principal indices are listed lowest first, and the birefringence is their spread.", "Tensors have x along a and y in the plane of a and b, and a Born tensor is that of the atom at its site's listed position, with a row for each direction of the field. An element's sites are numbered in the structure's order.", "The structure's stability wasn't tested in HSE06.", "The remaining notes are on the crystal's structure and ground state.", "The gap in r²SCAN is typically 20 to 30% too narrow, by our tests."], "caution": "The crystal's structure or ground state is in some doubt; see the notes after the results.", "structure": {"cell": {"a": 5.613, "b": 3.049, "c": 12.067}, "sites": [["Sc", "4c", 0.1781, 0.25, 0.1984], ["Sc", "4c", 0.2605, 0.25, 0.951], ["O", "4c", 0.026, 0.25, 0.3948], ["O", "4c", 0.1353, 0.25, 0.7797], ["O", "4c", 0.3647, 0.25, 0.5646]], "relaxed_in": "r²SCAN", "starting_structure": "a calculated one from the Materials Cloud three-dimensional crystals database, as copied in the data set Massive Atomic Diversity"}, "values": {"electronic_permittivity": 4.67, "refractive_index": 2.16, "principal_refractive_indices": [2.132, 2.151, 2.203], "birefringence": 0.071, "reflectance_below_the_gap": 0.135, "electronic_polarisability_Å3_per_formula_unit": 6.79, "electronic_permittivity_tensor": [[4.54, 0, 0], [0, 4.85, 0], [0, 0, 4.63]], "born_charges_e": [{"site": "Sc1", "mean": 3.88, "tensor": [[3.63, 0, -0.02], [0, 4.26, 0], [-0.12, 0, 3.76]]}, {"site": "Sc2", "mean": 3.7, "tensor": [[3.64, 0, -0.03], [0, 3.81, 0], [-0.21, 0, 3.65]]}, {"site": "O1", "mean": -2.49, "tensor": [[-2.66, 0, -0.18], [0, -2.39, 0], [-0.35, 0, -2.42]]}, {"site": "O2", "mean": -2.55, "tensor": [[-2.4, 0, 0.25], [0, -2.88, 0], [0.29, 0, -2.36]]}, {"site": "O3", "mean": -2.54, "tensor": [[-2.2, 0, -0.07], [0, -2.79, 0], [-0.19, 0, -2.63]]}]}, "measured": ["Measured on Sc2O3 (Ia-3): electronic permittivity 4 (from n squared).", "Measured on Sc2O3 (Ia-3): electronic permittivity 3.96 (square of refractive index).", "Measured on Sc2O3 (Ia-3): refractive index 1.9943 (single crystal, at 589.3 nm, small-prism refractometry).", "Measured on Sc2O3 (Ia-3): refractive index 1.88 (at 550 nm)."], "ground_state": {"method": "r²SCAN", "program": "dft", "energy_above_hull_meV_per_atom": 151, "magnetic_order": "none"}, "notes_on_the_results": {"notes": ["The remaining notes are on the crystal's structure and ground state.", "The crystal lies 151 meV per atom above another structure of this formula, a measured one (COD 4501808) in space group Ia-3."]}, "run_times": {"this_property": ["HSE06 single point (20 atoms, 24 k-points): 11 s on 16 vCPUs (AMD EPYC).", "HSE06 DFPT permittivity and Born charges with their ground state (20 atoms, 24 k-points): 5.1 min on 16 vCPUs (AMD EPYC).", "Together these used 85 vCPU-minutes."]}}